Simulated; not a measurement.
{"formula": "Sc3Cu3GeSi2", "space_group": "P-62m", "property": "plasma frequency and Fermi velocity", "method": {"name": "r²SCAN", "program": "The DFT code and BoltzTraP2 26.3.1", "known_error": "In our tests on 28 metals, its plasma frequencies missed the measured ones by 13% in the median and were mostly too high, most of all in the magnets Fe and FeSn, at 1.7 and 2.6 times the measured."}, "notes": ["BoltzTraP2 interpolated the bands from 324 irreducible k-points. The sums over the Fermi surface are at 300 K, without spin–orbit coupling. The plasma frequency is Drude's, unscreened. All electrons are taken to have one mean free path λ, which isn't calculated. Correlations that make electrons heavier are left out."], "structure": {"cell": {"a": 6.414, "c": 3.964}, "sites": [["Sc", "3f", 0.4312, 0, 0], ["Cu", "3g", 0.7502, 0, 0.5], ["Ge", "1a", 0, 0, 0], ["Si", "2d", "1/3", "2/3", 0.5]], "relaxed_in": "r²SCAN", "starting_structure": "a calculated one from the Open Quantum Materials Database"}, "values": {"plasma_frequency_eV": 2.18, "rms_fermi_velocity_1e5_m_per_s": 4.19, "resistivity_times_mean_free_path_1e-16_ohm_m2": 44.8, "lowest_plasma_frequency_eV": 1.76, "highest_plasma_frequency_eV": 2.83, "resistivity_times_mean_free_path_along_best_axis_1e-16_ohm_m2": 27.3, "resistivity_times_mean_free_path_along_worst_axis_1e-16_ohm_m2": 66.0}, "ground_state": {"method": "r²SCAN", "program": "dft", "energy_above_hull_meV_per_atom": 11, "magnetic_order": "none"}, "notes_on_the_results": {"notes": ["The plasma frequency is 1.76 eV in the ab plane and 2.83 along c, with a root mean square of 2.18. On their own k-mesh, these sums have 0.16 states per eV and atom at the Fermi level.", "The resistivity times λ is 66.0 × 10⁻¹⁶ Ω m² in the ab plane and 27.3 along c, with a harmonic mean of 44.8."]}, "run_times": {"this_property": ["r²SCAN single point with band energies, 2 runs (9 atoms, 360 k-points): 22 s (bands at 70 k-points) and 28 s (bands at 126 k-points) on 4 vCPUs (AMD EPYC).", "r²SCAN single point with band energies, 3 runs (9 atoms, 360 k-points): from 15 s (bands at 324 k-points) to 20 s (bands at 320 k-points) on 16 vCPUs (AMD EPYC), summing to 55 s.", "BoltzTraP2, band interpolation and Boltzmann transport, 3 runs (9 atoms, 5 bands): from 3 s (70 irreducible k-points) to 5 s (324 irreducible k-points) on 4 vCPUs (Intel Xeon), summing to 11 s.", "Together these used 19 vCPU-minutes."]}}